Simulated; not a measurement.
{"film": "amorphous In–Ga–Zn oxide (In:Ga:Zn = 1:3:6)", "defect": "one added H", "method": "Plane-wave PAW DFT in VASP 6.6.1, with the potentials In_d, Ga_d_GW, Zn, O and H, at 450 eV, in a periodic amorphous cell of about 72 metal atoms, made self-consistent at the one k-point (¼, ¼, ¼). Each run begins with a rough one in PBEsol, which in a charged cell gives a BRMIX warning, as it starts from neutral atoms. Every run is a single point at a structure that r²SCAN relaxed in our DFT code, in a cell that a learned potential had quenched. A defect's structure is a minimum from a search about one site. It needn't be the lowest there, nor its charge the stable one. The cell has one defect for about 100 O, and a uniform background cancels any charge. Its O are matched to the perfect film's by the least movement, which also names any vacant site, and a distance from the defect is from the nearest of that site and its H. The O K edge is the absorption of X-rays by one O's 1s electron, in the dipole approximation, as the mean of three polarisations. The cell is made self-consistent, without spin, with a whole 1s electron or half of one taken from that O and from the cell, in the meta-GGA r²SCAN or LAK. With that density held, the empty levels are found at four special k-points. A line's energy is its level, plus the cost in total energy of the whole hole in the same functional, plus one constant for each method, which puts crystalline ZnO's highest peak at 537.6 eV, the median of seven published spectra, which span 1.1 eV. Lines are Gaussians, 1 eV wide at half height, and there are no vibrations or excitations of a second electron. Everything is for 528 to 548 eV. The edge is where the cross-section first reaches 0.25 Mb, the mean energy is weighted by it, and a peak is a maximum that stands out by 3% of the highest. An initial-state shift is the depth of r²SCAN's 1s level with no hole, less the mean in the perfect cell. For that, the levels of the half of the atoms that lie furthest from the defect are aligned with the perfect cell's. The O is the hydroxyl's, or at a vacancy the one within 4 Å whose level the vacancy changes most, up or down. It's compared with the O at the same site of the perfect film. A film's spectrum would be the mean over all its O. The initial-state shifts aren't corrected for the charged defect's periodic images or background. In, Ga and Zn count as bonded to O within 2.65, 2.35 and 2.5 Å, and to H within 2.45, 2.2 and 2.25, and H to O within 1.3.", "film's_making": "The film is modelled by 8 cubic, periodic and stoichiometric cells of 154 atoms, with no surface and no hydrogen of their own. A learned potential cooled each from a melt, at 10 K/ps from 1,900 to 700 K, at no pressure. r²SCAN relaxed the cells to zero pressure, though a cube keeps a shear stress of about 1 GPa, and aged them: it put a vacancy (neutral, and +2) or a proton at each O, or a hydride beside each metal atom, relaxed, undid that and relaxed again, and kept any form that was over 0.04 eV lower with no O–O or metal–metal bond. A wider search can still find lower ones. A sputtered or ALD film isn't made so, and its structure may differ.", "known_errors": "At three sites in r²SCAN with a whole hole, a 3×3×3 mesh in place of the four k-points changed the cross-section by 1% on average, and moved the edge and peaks by at most 0.1 eV, though a faint peak can come or go. No larger cell was tried, and no second code has repeated a spectrum.", "lab_check": "Six measured peaks of crystalline β-Ga₂O₃, In₂O₃ and Mg(OH)₂ were compared with our nearest ones. On the scale that we had fixed beforehand, from the highest peaks of ZnO and MgO, r²SCAN's with a whole hole were 1.0 eV off on average, or 30% of the peaks' spacing, which misses our bar of 15%. That matched different peaks of MgO, so after seeing the spectra we set the scale here on ZnO alone. On it the miss is 0.5 eV (15%) with a whole hole in either functional, which is no fresh test. Half a hole does as well on the oxides, but gives no separate first peak in the hydroxide. The heights weren't checked, and we found no measured spectrum of a film like these or of a defect.", "series": "O K edges: added H atoms in amorphous In–Ga–Zn oxide (In:Ga:Zn = 1:3:6)", "cell": {"name": "cell 8, site 132", "atoms_with_no_defect": "In7 Ga21 Zn42 O84", "side_Å": 12.48, "film's_density_g/cm³": 5.44}, "charge": "+1", "hydrogen_is": "a hydroxyl", "atoms_within_4_Å_of_the_defect_or_described_below,_by_their_numbers_in_this_cell,_xyz_in_Å": "H 154: 0.00 0.00 0.00; O 93: -0.12 -0.98 -0.09; O 140: 0.66 1.63 0.01; Zn 51: 1.82 -1.10 0.62; O 137: -1.39 0.46 1.89; Zn 61: -0.21 -1.16 -2.10; Ga 14: -0.75 2.01 1.14; In 2: -2.40 -1.03 0.83; Zn 48: 0.50 2.00 -1.84; O 127: -0.83 0.72 -2.60; O 84: 2.50 0.38 1.73; Zn 68: 2.36 2.12 0.74; Zn 36: -2.43 1.47 -1.69; O 132: -1.97 2.68 -0.09; O 97: -3.45 0.46 -0.30; Zn 66: -0.57 -0.18 3.47; O 122: 1.64 -1.31 -2.86; Zn 28: -0.23 -3.12 1.88; O 119: 1.65 -2.89 1.49; O 130: -1.91 -2.02 -2.44; O 76: 2.23 1.51 -2.60; O 149: 3.53 -1.36 -0.21; O 101: 0.76 -3.66 -1.10; O 107: -0.15 3.02 2.52", "O": "atom 93", "is": "a hydroxyl's O", "neighbours_(and_how_many_O_each_metal_has)": "Zn at 2.02 Å (4 O), Zn at 2.08 Å (4 O), In at 2.46 Å (5 O); H at 0.989 Å", "from_the_defect_Å": 0.99, "in_the_perfect_film": "Zn at 1.98 Å (4 O), Zn at 2.03 Å (5 O), Zn at 2.05 Å (4 O), In at 2.18 Å (5 O)", "moved_from_there_Å": 0.42, "initial-state_shift_in_r²SCAN_eV": 0.97, "of_which_the_change_from_the_perfect_film_eV": 0.98, "absorption_in_the_perfect_film": {"cross-section_in_Mb_at_every_0.5_eV_from_528_eV": {"r²SCAN, whole hole": "0.00 0.00 0.00 0.00 0.00 0.02 0.06 0.15 0.35 0.65 0.90 1.02 1.09 1.04 0.98 0.87 0.70 0.58 0.53 0.50 0.47 0.58 0.75 0.72 0.57 0.49 0.46 0.47 0.45 0.40 0.38 0.39 0.40 0.40 0.39 0.37 0.35 0.35 0.36 0.39 0.39", "r²SCAN, half a hole": "0.00 0.00 0.00 0.00 0.01 0.05 0.11 0.22 0.39 0.58 0.75 0.94 1.05 1.14 1.22 1.14 0.93 0.77 0.66 0.56 0.59 0.80 0.91 0.80 0.67 0.61 0.61 0.61 0.56 0.50 0.48 0.47 0.48 0.48 0.46 0.42 0.40 0.40 0.44 0.44 0.39", "LAK, whole hole": "0.00 0.00 0.00 0.00 0.00 0.02 0.07 0.17 0.38 0.69 0.92 1.03 1.07 1.00 0.94 0.82 0.67 0.55 0.49 0.46 0.45 0.57 0.73 0.69 0.55 0.47 0.44 0.45 0.43 0.39 0.38 0.38 0.38 0.38 0.38 0.37 0.35 0.34 0.35 0.38 0.38"}, "peaks_in_eV_(and_Mb)": {"r²SCAN, whole hole": "534.0 (1.09), 539.2 (0.77)", "r²SCAN, half a hole": "535.0 (1.22), 538.9 (0.92), 547.2 (0.45)", "LAK, whole hole": "533.9 (1.08), 539.1 (0.74)"}, "edge_eV": {"r²SCAN, whole hole": 531.8, "r²SCAN, half a hole": 531.61, "LAK, whole hole": 531.73}, "mean_energy_eV": {"r²SCAN, whole hole": 538.43, "r²SCAN, half a hole": 538.61, "LAK, whole hole": 538.37}}, "absorption_with_the_defect": {"cross-section_in_Mb_at_every_0.5_eV_from_528_eV": {"r²SCAN, whole hole": "0.00 0.00 0.00 0.00 0.00 0.00 0.00 0.00 0.02 0.07 0.17 0.38 0.66 0.82 0.89 0.94 0.94 0.94 0.95 0.99 0.95 1.05 1.20 1.14 0.91 0.72 0.57 0.47 0.47 0.44 0.35 0.29 0.31 0.35 0.38 0.39 0.38 0.38 0.40 0.39 0.35", "r²SCAN, half a hole": "0.00 0.00 0.00 0.00 0.00 0.00 0.00 0.02 0.06 0.13 0.24 0.39 0.53 0.63 0.76 0.84 0.85 0.85 0.87 0.85 0.85 0.91 0.95 1.10 1.31 1.29 1.02 0.89 0.85 0.68 0.49 0.43 0.45 0.45 0.46 0.46 0.46 0.47 0.46 0.42 0.41", "LAK, whole hole": "0.00 0.00 0.00 0.00 0.00 0.00 0.00 0.00 0.02 0.06 0.15 0.37 0.65 0.83 0.89 0.94 0.93 0.93 0.95 1.01 0.98 1.02 1.14 1.09 0.89 0.71 0.57 0.45 0.44 0.44 0.37 0.30 0.30 0.35 0.38 0.38 0.37 0.38 0.40 0.40 0.35"}, "peaks_in_eV_(and_Mb)": {"r²SCAN, whole hole": "537.5 (0.99), 539.1 (1.21), 547.2 (0.41)", "r²SCAN, half a hole": "540.2 (1.34), 546.7 (0.47)", "LAK, whole hole": "537.6 (1.01), 539.1 (1.14), 547.2 (0.41)"}, "edge_eV": {"r²SCAN, whole hole": 533.23, "r²SCAN, half a hole": 533.05, "LAK, whole hole": 533.27}, "mean_energy_eV": {"r²SCAN, whole hole": 539.26, "r²SCAN, half a hole": 539.83, "LAK, whole hole": 539.27}}, "change_from_the_perfect_film_eV": {"edge": {"r²SCAN, whole hole": 1.43, "r²SCAN, half a hole": 1.44, "LAK, whole hole": 1.54}, "mean energy": {"r²SCAN, whole hole": 0.83, "r²SCAN, half a hole": 1.22, "LAK, whole hole": 0.9}}, "run_times": ["r²SCAN ground state, with core levels and field gradients, in VASP, 2 runs (154 to 155 atoms): 456 to 494 s each on 16 vCPUs (AMD EPYC).", "r²SCAN single point with a core hole, and its absorption at that density, in VASP, 2 runs (154 to 155 atoms): 1,014 to 1,670 s each on 16 vCPUs (AMD EPYC, Intel Xeon).", "r²SCAN single point with half a core hole, and its absorption at that density, in VASP, 2 runs (154 to 155 atoms): 1,681 to 1,726 s each on 16 vCPUs (AMD EPYC, Intel Xeon).", "LAK single point with a core hole, and its absorption at that density, in VASP, 2 runs (154 to 155 atoms): 1,691 to 1,952 s each on 16 vCPUs (AMD EPYC).", "LAK ground state, with core levels and field gradients, in VASP, 2 runs (154 to 155 atoms): 676 to 692 s each on 16 vCPUs (AMD EPYC, Intel Xeon)."]}